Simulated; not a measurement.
{"material": "amorphous Hf₄₀Si₃₇Al₂₃ oxide", "nominal_atomic_percent": {"Al": 7.97, "Hf": 13.86, "O": 65.34, "Si": 12.82}, "how_its_cells_were_made": "The learned potential PET-MAD-S 1.6 cooled 6 melts of about 101 atoms (starting temperature 4100 to 4500 K) at 91 to 98 K/ps, with its pressure corrected to DFT's, to 45% of their starting temperature, and then to 300 K in a few ps. VASP, in r²SCAN+rVV10 without spin, then relaxed each glass's atoms and volume at 0 K. Springs kept the hot anions from pairing. So fast a quench leaves more disorder than a real glass has, and the composition may really crystallise or unmix.", "cell": "Number 1 of 6. One cell's values scatter about the glass's.", "atoms_in_the_cell": {"Al": 8, "Hf": 14, "O": 66, "Si": 13}, "structure": {"method": "A learned potential's quench, last relaxed in r²SCAN+rVV10 by our DFT code.", "cubic_cell_side_angstrom": 10.832, "positions_angstrom": {"Al": [[0.11, 8.64, 2.7], [6.5, 1.12, 10.29], [4.19, 5.65, 8.45], [5.82, 3.69, 3.91], [10.66, 3.45, 2.34], [2.03, 10.05, 1.05], [2.49, 6.27, 2.46], [8.25, 8.99, 2.15]], "Hf": [[7.64, 1.52, 2.84], [2.39, 4.03, 10.72], [5.83, 7.06, 3.0], [4.73, 8.84, 10.67], [0.56, 3.71, 7.91], [6.71, 9.86, 4.81], [3.65, 5.34, 5.11], [2.65, 8.76, 4.28], [6.18, 7.4, 7.04], [2.65, 2.79, 3.23], [1.5, 7.11, 10.15], [2.67, 0.61, 6.62], [9.57, 0.41, 0.78], [1.45, 6.59, 7.09]], "O": [[1.06, 5.18, 9.39], [1.03, 2.13, 6.72], [8.84, 10.55, 2.64], [3.85, 1.4, 2.63], [10.28, 7.62, 6.49], [10.47, 7.44, 10.74], [7.95, 6.46, 6.93], [7.53, 6.07, 2.62], [9.54, 2.14, 1.9], [1.95, 0.23, 8.4], [7.74, 0.93, 5.11], [2.31, 5.93, 0.75], [5.35, 2.31, 10.69], [2.38, 7.04, 5.47], [5.83, 10.49, 9.55], [7.48, 3.19, 4.32], [1.51, 2.62, 9.43], [6.04, 7.82, 5.13], [3.83, 4.31, 9.44], [1.35, 3.19, 1.5], [4.77, 5.95, 6.78], [7.65, 1.65, 9.13], [4.59, 0.43, 7.24], [9.45, 7.72, 2.58], [7.94, 6.69, 10.38], [4.21, 3.33, 4.61], [1.47, 7.62, 2.71], [2.69, 8.69, 0.04], [6.81, 8.8, 2.98], [10.0, 5.05, 2.3], [10.64, 0.65, 9.99], [0.55, 3.05, 3.89], [9.29, 6.03, 4.64], [0.29, 9.88, 1.44], [6.59, 9.6, 6.93], [2.42, 9.67, 6.02], [7.47, 4.36, 9.17], [6.12, 4.86, 0.46], [6.07, 0.41, 3.27], [3.8, 7.08, 3.41], [0.39, 9.14, 4.36], [9.66, 3.18, 8.53], [2.07, 1.45, 4.76], [8.66, 9.31, 4.98], [5.75, 6.34, 9.07], [5.5, 5.36, 4.14], [7.47, 3.01, 6.95], [2.77, 9.99, 2.62], [10.33, 10.09, 6.86], [2.29, 4.78, 6.76], [4.86, 8.64, 8.38], [4.51, 9.79, 4.2], [3.85, 3.83, 1.43], [4.84, 10.17, 1.24], [9.05, 8.55, 8.76], [10.44, 0.64, 4.7], [7.55, 0.89, 0.85], [8.51, 9.15, 0.4], [6.19, 3.03, 2.28], [2.87, 6.83, 8.59], [2.24, 0.66, 0.15], [5.34, 7.47, 1.02], [9.73, 2.76, 5.69], [10.51, 5.31, 6.9], [0.8, 8.2, 8.43], [2.41, 4.9, 3.54]], "Si": [[1.37, 0.99, 9.68], [6.83, 5.55, 10.02], [0.37, 2.01, 5.16], [9.07, 6.12, 3.02], [8.07, 3.03, 8.48], [5.44, 10.13, 7.98], [10.28, 8.74, 7.72], [9.01, 7.9, 10.27], [9.36, 6.27, 6.21], [10.1, 10.0, 5.22], [5.36, 3.49, 0.92], [4.44, 10.73, 2.76], [8.16, 2.43, 5.62]]}}, "density": {"method": "The volume that VASP's r²SCAN+rVV10 gave after the learned potential's quench.", "known_error": "It was 4% from the measured density (root mean square) in 45 oxide glasses and dense films.", "g_per_cm3": 5.4}, "thermal_conductivity": {"method": "Calculated by the harmonic theory of Allen and Feldman, in r²SCAN+rVV10 without spin, by our plane-wave PAW DFT code. That relaxed the cell's atoms again at its volume, to 0.003 eV/Å, and found its force constants by perturbation theory, at 500 eV and Γ. They were interpolated to 4×4×4 wavevectors, with the long-ranged forces of the Born charges. A mode's diffusivity sums its couplings to the others by the heat flux, and we gave that sum's delta function a Gaussian's standard deviation of 1.3 meV, which is four spacings of the lower half of the modes. The modes have Bose–Einstein statistics, and the structure is frozen at every temperature. Anharmonicity, the long free paths of sound waves, any electrons' heat and a film's interfaces are left out.", "known_error": "It usually reads low, and it failed its check on films. For about 55 bulk oxide glasses at room temperature, it gave a median 0.8 of the measured value, and 0.65 to 1.1 for eight in ten. About a quarter of those were measured as diffusivities, which we multiplied by our own heat capacities. For 19 oxide and nitride films the median was 0.8 too, but that range was 0.5 to 1.6, and it predicted the changes between one laboratory's films no better than assuming none. In–Zn and In–Ga–Zn oxides read 0.45 to 0.75, and no oxide of Hf or Zr could be checked. Other temperatures are nearly unchecked, and the cold values can be much lower still, as Si₃N₄'s was at 100 K.", "at_300_k_w_per_m_k": 0.745, "along_x_y_and_z_at_300_k_w_per_m_k": [0.732, 0.709, 0.793], "by_temperature_w_per_m_k": {"100 K": 0.348, "150 K": 0.495, "200 K": 0.604, "250 K": 0.685, "300 K": 0.745, "400 K": 0.824, "500 K": 0.872, "600 K": 0.902}}, "dielectric_response": {"method": "Perturbation theory in r²SCAN+rVV10 by our DFT code, on a shifted 2×2×2 mesh, with the ions' part from the harmonic modes at Γ. One soft mode can dominate that part in a cell.", "known_error": "These weren't themselves checked against measurements. In 356 oxide cells both constants were a median 2% above those of a method in VASP, whose static constant erred by about 25% against measured oxides. That one was 1.6 to 1.8 times too high for five of nine films with much La or Zr, and only 0.4 to 0.6 of the four highest measured constants, those of Nb₂O₅, SrTa₂O₆, LaLuO₃ and a bismuth borate.", "electronic_dielectric_constant": 3.15, "static_dielectric_constant": 9.2, "mean_born_charges_e": {"Al": 2.81, "Hf": 4.61, "O": -2.01, "Si": 3.51}}, "run_times": ["r²SCAN+rVV10 relaxation, perturbation theory with a field and Allen–Feldman sums in our DFT code (101 atoms): 578 s on 16 vCPUs (AMD EPYC)."]}